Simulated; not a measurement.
{"formula": "Mn2Au8Ga", "space_group": "C2/m", "property": "orbital make-up of the electronic states", "method": {"name": "r²SCAN, with Löwdin's projections of the states", "program": "our DFT code", "known_error": "In our tests on 61 crystals, our DFT code and VASP agreed within 0.05 eV on a centre and 1 point on a share nine times in ten, but another choice of orbitals often changes a share by 10 to 60% of itself, and typically moves a centre by 0.1 eV, or by 0.3 for an early metal's d and 0.7 for a metal's p."}, "notes": ["Our DFT code projects the states on free atoms' orbitals, made orthogonal by Löwdin's method, and our own script averages over energy, so counts and shares are approximate.", "A shell's centre is the mean energy of the middle 80% of its filled states, over all its element's atoms, and its marks are the means around their 10% and 90% points. Its count includes its share of the bonds, so a formally empty shell has one too.", "Energies are from the Fermi level, and states are counted down to −12 eV, or −17 for Ga 4s and Ga 4p. A shell may have gaps between its marks, so its centre is a mean and needn't be a level. Weight in a distant band can pull a mark far out, and the centre too.", "Densities of states are of both spins, and are converged to about 5%, except beside narrow peaks and in dips. Those at the Fermi level are averaged over about 0.1 eV, so beside a steep edge they take in its tail.", "These states are calculated without spin–orbit coupling, which would split Au 5d.", "The remaining notes are on the crystal's structure and ground state.", "r²SCAN can give a metal moments that are too large, or that the real one lacks, and can choose the wrong order."], "caution": "Some of these results are doubtful; see the notes after them.", "structure": {"cell": {"a": 14.541, "b": 4.15, "c": 6.492, "beta": 107.37}, "sites": [["Mn", "4i", 0.2776, 0, 0.3576], ["Au", "4i", 0.0984, 0, 0.4453], ["Au", "4i", 0.1789, 0, 0.9101], ["Au", "4i", 0.3566, 0, 0.8076], ["Au", "4i", 0.4556, 0, 0.2726], ["Ga", "2a", 0, 0, 0]], "relaxed_in": "r²SCAN", "starting_structure": "a calculated one from the Alexandria database"}, "values": {"filled_shells": {"Mn 3d": {"electrons_per_atom": 5.4, "centre_eV": -3.6, "lower_mark_eV": -5.7, "upper_mark_eV": -2.0}, "Au 5d": {"electrons_per_atom": 9.7, "centre_eV": -4.76, "lower_mark_eV": -6.6, "upper_mark_eV": -2.8}, "Ga 4s": {"electrons_per_atom": 1.5, "centre_eV": -6.3, "lower_mark_eV": -9.6, "upper_mark_eV": -0.9}, "Ga 4p": {"electrons_per_atom": 2.4, "centre_eV": -4.32, "lower_mark_eV": -7.8, "upper_mark_eV": -0.6}}, "states_at_the_fermi_level_per_eV_per_atom": 0.28, "mean_states_per_eV_per_atom_in_ranges_from_the_fermi_level": {"−1.5 to 0 eV": 0.32, "−0.3 to 0 eV": 0.3, "0 to 0.3 eV": 0.28, "0 to 1.5 eV": 0.38}, "shares_at_the_fermi_level_percent": {"Au 5d": 18, "Mn 3d": 18, "Ga 4p": 13, "Ga 4s": 4, "the rest": 48}, "states_at_the_fermi_level_per_eV_per_atom_of_its_element": {"Mn 3d": 0.28, "Au 5d": 0.07, "Ga 4s": 0.11, "Ga 4p": 0.41}}, "ground_state": {"method": "r²SCAN", "program": "our DFT code", "energy_above_hull_meV_per_atom": 45, "magnetic_order": "antiferromagnetic"}, "notes_on_the_results": {"notes": ["Within 1.5 eV of the Fermi level the density of states, per eV and atom and averaged over about 0.1 eV, is highest (0.67) at the upper end of that range. Within 1.5 eV of the Fermi level it is lowest (0.28) at +0.30 eV.", "The rest of the states lies in shells that aren't named, such as most elements' outer s, or in no orbital, as between the atoms. At the Fermi level it is so large that the named shells are a poor description. Most metals' empty p shells aren't projected on, so their neighbours' counts and shares take in part of that weight.", "The remaining notes are on the crystal's structure and ground state.", "Against the structure on which the magnetic orders were first compared, the lowest one's relaxation strains the crystal by up to 1.4% and shifts atoms by up to 0.11 Å."]}, "run_times": {"this_property": ["Our DFT code, r²SCAN single point with density of states (22 atoms, 243 k-points, 1,734-point k-mesh for the density of states, spin-polarised): 3.9 min on 16 vCPUs (AMD EPYC)."]}}